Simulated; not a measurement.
{"formula": "RbGe3TaO9", "space_group": "P-6c2", "property": "orbital make-up of the electronic states", "method": {"name": "r²SCAN, with Löwdin's projections of the states", "program": "our DFT code", "known_error": "In our tests on 61 crystals, our DFT code and VASP agreed within 0.05 eV on a centre and 1 point on a share nine times in ten, but another choice of orbitals often changes a share by 10 to 60% of itself, and typically moves a centre by 0.1 eV, or by 0.3 for an early metal's d and 0.7 for a metal's p."}, "notes": ["Our DFT code projects the states on free atoms' orbitals, made orthogonal by Löwdin's method, and our own script averages over energy, so counts and shares are approximate.", "A shell's centre is the mean energy of the middle 80% of its filled states, over all its element's atoms, and its marks are the means around their 10% and 90% points. Its count includes its share of the bonds, so a formally empty shell has one too.", "What a shell has below the lowest energy that is counted, as in the 2s bands of N, O and F, is left out, so its count can be short.", "Energies are from the valence-band top, and states are counted down to −12 eV, or −17 for Rb 4p and Ge 4s. A shell may have gaps between its marks, so its centre is a mean and needn't be a level. Weight in a distant band can pull a mark far out, and the centre too.", "The shares of the highest filled and the lowest empty state are means over any states that are degenerate with them. Those within 0.3 eV can differ, since a flatter band nearby can outweigh that state.", "The rest of the states lies in shells that aren't named, such as most elements' outer s, or in no orbital, as between the atoms. At the lowest empty state it is so large that the named shells are a poor description. Most metals' empty p shells aren't projected on, so their neighbours' counts and shares take in part of that weight.", "These states are calculated without spin–orbit coupling, which would split Rb 4p and Ta 5d.", "The remaining notes are on the crystal's structure and ground state.", "In a wide-gap oxide of Ti, V, Nb, Ta, Mo or W, the gap in r²SCAN is typically 0 to 15% below the measured edge of absorption, by our tests."], "values": {"filled_shells": {"Rb 4p": {"electrons_per_atom": 6.0, "centre_eV": -8.04, "lower_mark_eV": -8.1, "upper_mark_eV": -7.8}, "Ge 4s": {"electrons_per_atom": 0.5, "centre_eV": -7.36, "lower_mark_eV": -8.1, "upper_mark_eV": -5.0}, "Ge 4p": {"electrons_per_atom": 0.9, "centre_eV": -4.05, "lower_mark_eV": -5.8, "upper_mark_eV": -1.8}, "Ta 5d": {"electrons_per_atom": 2.3, "centre_eV": -3.5, "lower_mark_eV": -5.9, "upper_mark_eV": -2.0}, "O 2p": {"electrons_per_atom": 5.0, "centre_eV": -2.21, "lower_mark_eV": -5.6, "upper_mark_eV": -0.5}}, "shares_within_0.3_eV_of_the_valence_band_top_percent": {"O 2p": 98, "the rest": 1}, "shares_within_0.3_eV_of_the_conduction_band_bottom_percent": {"Ta 5d": 28, "Ge 4s": 25, "O 2p": 13, "Ge 4p": 3, "the rest": 31}, "shares_of_the_highest_filled_state_percent": {"O 2p": 99, "the rest": 1}, "shares_of_the_lowest_empty_state_percent": {"Ge 4s": 27, "Ta 5d": 19, "O 2p": 11, "Ge 4p": 1, "the rest": 43}}, "structure": {"cell": {"a": 7.071, "c": 10.194}, "sites": [["Rb", "2a", 0, 0, 0], ["Ge", "6k", 0.4539, 0.0441, 0.25], ["Ta", "2c", "1/3", "2/3", 0], ["O", "6k", 0.4031, 0.2641, 0.25], ["O", "12l", 0.1059, 0.4355, 0.1104]], "relaxed_in": "r²SCAN", "starting_structure": "a measured one from the Crystallography Open Database"}, "ground_state": {"method": "r²SCAN", "program": "our DFT code", "energy_above_hull_meV_per_atom": 7, "magnetic_order": "none"}, "notes_on_the_results": {"notes": ["The highest energy at which Rb 4p holds most of the states is −7.95 eV, with no empty range between that and the next filled states."]}, "run_times": {"this_property": ["Our DFT code, r²SCAN single point with density of states (28 atoms, 48 k-points, 486-point k-mesh for the density of states): 59 s on 16 vCPUs (AMD EPYC)."]}}